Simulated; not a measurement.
{"formula": "Ni3In", "space_group": "Pmmn", "property": "electric field gradients and quadrupole couplings", "method": {"name": "r²SCAN", "program": "our DFT code", "known_error": "In our tests on 74 crystals, none a known magnet or with a U, 83 quadrupole couplings lay typically 10% from the measured ones, but small ones can be far off, and in four salts with nearly degenerate d orbitals Fe's Mössbauer splittings were mostly 1.6 to 3 times too large."}, "notes": ["The gradients are for atoms at rest. Vzz is the tensor's principal value of largest size. A coupling is the size of eQVzz/h, for the isotope's tabulated quadrupole moment Q (Stone, IAEA, INDC(NDS)-0833, 2021). A site's number counts its element's sites in the structure's order.", "Spin–orbit coupling is left out, which can move the gradients at and beside In. In our tests it moved some heavy elements' by next to nothing, and Bi's in Bi₂Se₃ by over half.", "The gradients are those of the magnetic state, whose order, uneven filling of the orbitals or slight distortion can give a site a gradient or an asymmetry that the structure's symmetry forbids. Where it makes a site's atoms differ, the largest is given. An NQR line leaves out the hyperfine field of that order, which would split it."], "caution": "Some of these results are doubtful; see the notes after them.", "values": {"sites": {"Ni1": {"Vzz_1e21_V_per_m2": -1.17, "asymmetry": 0.08, "isotope": "61Ni", "quadrupole_coupling_size_MHz": 4.59, "highest_NQR_line_MHz": 2.3}, "Ni2": {"Vzz_1e21_V_per_m2": -0.84, "asymmetry": 0.06, "isotope": "61Ni", "quadrupole_coupling_size_MHz": 3.28, "highest_NQR_line_MHz": 1.64}, "In": {"Vzz_1e21_V_per_m2": -2.26, "asymmetry": 0.57, "Vzz_axis": "along c", "isotope": "115In", "quadrupole_coupling_size_MHz": 42.2, "highest_NQR_line_MHz": 6.85}}}, "structure": {"origin_choice": 2, "cell": {"a": 4.202, "b": 5.271, "c": 4.573}, "sites": [["Ni", "2a", 0.25, 0.25, 0.2055], ["Ni", "4e", 0.25, 0.5068, 0.6566], ["In", "2b", 0.25, 0.75, 0.156]], "relaxed_in": "r²SCAN", "starting_structure": "a calculated one from the Alexandria database"}, "ground_state": {"method": "r²SCAN", "program": "our DFT code", "energy_above_hull_meV_per_atom": 70, "magnetic_order": "antiferromagnetic"}, "notes_on_the_results": {"notes": ["By Löwdin's projections, In's p orbital along the axis of Vzz holds 0.91 electrons, and the two across it 0.88 each on average. These counts move charge from anions to cations, so they compare only between sites with like neighbours, and to about 0.03 electron. In our tests an imbalance of under 0.2 electron followed the gradient poorly.", "The gradient at Ni1 and Ni2 is less sure than the known error says. In our repeats of gradients over 0.3 × 10²¹ V/m² that passed our other checks, our DFT code's and VASP's sizes differed by over a quarter at 17 of 48 sites of Ni and 12 of 44 of Ir, against 4% of all others.", "At Ni1 and Ni2, a coarser mesh of k-points may change the gradient by up to a quarter, or by 0.04 × 10²¹ V/m² where it is small.", "The remaining notes are on the crystal's structure and ground state.", "Another structure of this formula, one from the Materials Project in space group P6_3/mmc, lies 19 meV per atom below the crystal.", "DFT often gives a metal weak moments that the real one lacks, so this one's may not be real."]}, "run_times": {"this_property": ["Our DFT code, r²SCAN single point with electric field gradients, 2 runs (16 atoms, spin-polarised): 37 s (432 k-points) and 97 s (880 k-points) on 16 vCPUs.", "Our DFT code, r²SCAN single point (16 atoms, 432 k-points, spin-polarised): 73 s on 16 vCPUs (Intel Xeon).", "Together these used 55 vCPU-minutes."]}}